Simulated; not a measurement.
{"formula": "Ag3NbS4", "space_group": "P-43m", "property": "electronic permittivity and Born charges", "method": {"name": "HSE06 perturbation theory, with the ions held, on the structure from r²SCAN+rVV10", "program": "dft", "known_error": "In our tests of HSE06 on 19 crystals without moments, the electronic permittivity was typically 2% from the measured one, and at worst 35% too low."}, "notes": ["The indices and the reflectance, at normal incidence, hold well below the gap and above the vibrations, and the polarisability is by Clausius and Mossotti's relation.", "Tensors have x along a and y in the plane of a and b, and a Born tensor is that of the atom at its site's listed position, with a row for each direction of the field.", "The structure's stability wasn't tested in HSE06.", "The remaining notes are on the crystal's structure and ground state.", "r²SCAN+rVV10 puts Cu's and Ag's filled d levels too high, so such a compound's gap is typically 0.6 to 1.1 eV too narrow, and can close."], "structure": {"cell": {"a": 5.988}, "sites": [["Ag", "3c", 0, 0.5, 0.5], ["Nb", "1b", 0.5, 0.5, 0.5], ["S", "4e", 0.2741, 0.2741, 0.2741]], "relaxed_in": "r²SCAN+rVV10", "starting_structure": "a calculated one, made by putting other elements into a structure from the Materials Project or the Crystallography Open Database and relaxing it with the learned potential PET-OMat"}, "values": {"electronic_permittivity": 4.51, "refractive_index": 2.12, "principal_refractive_indices": [2.123, 2.123, 2.123], "birefringence": 0.0, "reflectance_below_the_gap": 0.129, "electronic_polarisability_Å3_per_formula_unit": 27.6, "electronic_permittivity_tensor": [[4.51, 0, 0], [0, 4.51, 0], [0, 0, 4.51]], "born_charges_e": [{"site": "Ag", "mean": 0.42, "tensor": [[0.35, 0, 0], [0, 0.46, 0], [0, 0, 0.46]]}, {"site": "Nb", "mean": 2.4}, {"site": "S", "mean": -0.91, "tensor": [[-0.91, -0.45, -0.45], [-0.45, -0.91, -0.45], [-0.45, -0.45, -0.91]]}]}, "ground_state": {"method": "r²SCAN+rVV10", "program": "dft", "energy_above_hull_meV_per_atom": 41, "magnetic_order": "none"}, "run_times": {"this_property": ["HSE06 single point (8 atoms, 3×3×3 k-mesh): 9 s on 16 vCPUs (Intel Xeon).", "HSE06 DFPT permittivity and Born charges with their ground state (8 atoms, 3×3×3 k-mesh, further k-points of its own for the field's response): 28 s on 16 vCPUs (AMD EPYC).", "Together these used 9.9 vCPU-minutes."]}}